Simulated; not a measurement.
{"material": "amorphous SiO₂/largely crystalline HfO₂ with an oxide layer of 75% Lu and 25% Rb", "family": "dipole layers between amorphous silica and largely crystalline hafnia", "design": {"dopant": "Rb", "codopant": "Lu", "share": 75}, "added_cations_1e14_per_cm2": {"Lu": 5.44, "Rb": 1.81}, "method": "Learned potentials made this structure. NEP89 quenched the two films, and PET-MAD relaxed them, and then, with every mass set to 25 u, melted the middle of the stack at 5000 K, held it at 3200 K for 4.5 ps, cooled it to 1400 K in 9 ps and then to 100 K, and relaxed it. r²SCAN at 500 eV (PAW, Γ point, dipole correction) then relaxed it for up to 12 steps, towards 0.12 eV/Å. Atoms tagged 0 stayed where the potentials put them, and those tagged 2 moved as one body. The undoped stacks' and crystalline oxides' values were calculated beforehand in the DFT code, with the same PAW files. A threshold shift is the vacuum step of a blank, which is the same stack with a layer of HfO₂, less this stack's.", "check_against_measurements": "This method missed its check: for six elements, differences between mean shifts were 0.32 V off, where 0.25 was allowed and predicting no change gives 0.44. That supports a large change's direction, and not its size. The other quantities are unchecked. No measured shift was compared for Lu. No measured shift was compared for Rb.", "limits": "There is no silicon channel, gate metal or fixed charge, and the layer was put at the interface by hand. The potentials have no explicit long-range electrostatics. PET-MAD's energies favour large dipoles more than r²SCAN's do, so it probably exaggerates differences between layers. The slab's free faces can set its gap. The melt's height is fixed by an assumed volume for each oxide, which the added thickness mostly repeats.", "note": "This is one small glass. Its step scatters from glass to glass by 0.6 to 1.2 V, depending on the layer, so only the mean of many is a prediction. A state's shares are as the DFT code divides it among the atoms, and another division would give other shares.", "zero_of_the_shifts": "The blank only adds HfO₂ to HfO₂, which should shift nothing, yet its vacuum step lies 0.26 ± 0.05 V from that of the stack with no layer, for an unknown cause. So the zero of these shifts is unsure by about that much, and those from the blank were mostly more negative than the measured ones.", "threshold_shift_of_all_cells_V": {"mean": -0.663, "standard_error": 0.092, "cells": 127, "mean_from_the_stack_with_no_layer": -0.401}, "r2SCAN": {"vacuum_step_hafnia_less_silica_eV": -0.403, "slab_gap_eV": 3.968, "highest_filled_state_shares": {"O": 0.95, "Si": 0.0, "Hf": 0.02, "Lu": 0.03, "Rb": 0.0}, "lowest_empty_state_shares": {"O": 0.52, "Si": 0.05, "Hf": 0.35, "Lu": 0.07, "Rb": 0.01}, "threshold_shift_V": -1.422, "largest_force_left_eV_per_angstrom": 0.771, "dopants": {"Lu": {"effective_coordination_number": 5.18, "oxygen_bond_angstrom": 2.212, "share_of_its_oxygens_on_Si": 0.5, "share_of_its_oxygens_on_Hf": 0.54}, "Rb": {"effective_coordination_number": 6.97, "oxygen_bond_angstrom": 3.003, "share_of_its_oxygens_on_Si": 0.94, "share_of_its_oxygens_on_Hf": 0.12}}, "Si_O_Si_bridges": 40, "oxygens_on_one_Si": 16, "O_O_bonds": 0}, "structure_from_the_learned_potentials": {"cell_angstrom": [10.5, 10.5, 29.0], "elements": "O Si O O O O O O Si Si O O O Si O O O Si O O Si O O O Si Si O Si Si Si Si O O O O O O Si Si O Si O Si O O O O O Si Si O O O Si O O O Si O O Si O Si O O Si Si O O O O O Hf O O O Hf O O O O O O O O O Hf O Hf O O O O O O O Hf O O O O O Hf O Hf O O O Hf O Hf Hf Hf O O O Hf O Hf Hf O O O Hf Hf O Hf O Hf O O Hf O O O Hf O Hf Hf Hf O Hf O O O O Lu O O O O Lu Lu O Rb Lu Lu O Lu O Rb O", "tags": "110000110001111101010001101100011000100010010101110001001001010101101000212111222211222212122122111221111212222212121111211221222122111112122111111111111111111111", "positions_angstrom": [[1.23, 4.747, 11.441], [0.742, 1.254, 9.361], [7.84, 9.416, 5.737], [8.157, 5.403, 7.526], [1.144, 0.239, 5.984], [3.814, 4.537, 5.724], [8.968, 6.66, 11.959], [6.638, 0.916, 9.85], [5.002, 1.686, 6.259], [2.759, 5.348, 6.687], [5.724, 2.92, 5.513], [3.749, 1.61, 11.914], [4.231, 10.499, 9.75], [3.674, 2.27, 13.437], [9.48, 3.962, 12.175], [7.204, 5.112, 11.118], [7.448, 3.324, 9.035], [10.491, 4.019, 10.796], [1.737, 1.59, 8.106], [3.197, 9.53, 11.991], [8.158, 5.497, 5.899], [0.932, 2.723, 5.786], [3.029, 6.828, 6.105], [9.545, 4.9, 9.795], [9.674, 8.201, 11.855], [9.995, 9.21, 8.789], [9.95, 8.497, 10.242], [4.648, 7.325, 14.942], [6.322, 9.556, 6.303], [4.019, 7.942, 6.721], [8.679, 4.283, 8.576], [5.01, 5.76, 10.164], [0.551, 8.196, 12.64], [1.177, 5.092, 6.586], [6.14, 9.698, 7.921], [0.122, 8.522, 5.741], [8.194, 7.844, 15.506], [4.744, 5.787, 8.583], [5.435, 4.437, 5.968], [9.903, 0.354, 8.839], [5.639, 4.562, 11.131], [5.652, 0.36, 5.643], [0.051, 3.935, 6.364], [5.34, 3.206, 10.279], [9.838, 3.474, 7.758], [2.818, 1.047, 14.222], [8.956, 8.503, 7.777], [1.719, 0.508, 10.426], [3.249, 0.304, 11.034], [6.187, 2.325, 9.186], [4.578, 7.365, 8.158], [5.369, 8.294, 5.889], [9.338, 4.465, 5.41], [8.373, 5.173, 12.261], [8.583, 6.984, 5.498], [2.973, 9.179, 6.63], [0.173, 2.542, 10.177], [1.333, 9.26, 6.587], [5.412, 1.902, 7.804], [5.228, 4.632, 12.646], [9.041, 8.372, 6.155], [5.105, 2.51, 14.164], [1.845, 1.586, 6.486], [7.667, 5.173, 13.682], [5.596, 4.886, 7.53], [1.477, 1.319, 15.145], [5.796, 10.03, 9.492], [3.397, 1.702, 6.076], [6.163, 8.835, 10.471], [3.217, 5.222, 8.27], [0.969, 8.95, 8.144], [6.674, 5.241, 5.269], [6.345, 7.645, 23.304], [8.835, 6.144, 20.158], [10.301, 5.907, 23.678], [10.161, 5.192, 15.167], [7.003, 7.361, 19.82], [3.9, 9.451, 20.014], [2.243, 9.403, 23.725], [5.048, 9.394, 23.674], [2.562, 4.147, 21.901], [10.342, 4.158, 21.715], [6.946, 0.978, 18.983], [7.021, 5.266, 16.471], [2.244, 5.897, 23.719], [7.817, 0.648, 21.914], [6.343, 0.646, 23.301], [7.489, 9.399, 23.731], [8.857, 6.236, 16.46], [10.348, 0.65, 21.718], [0.447, 2.466, 14.579], [10.293, 2.41, 23.669], [2.567, 0.648, 21.91], [4.797, 5.711, 15.401], [5.098, 7.64, 21.716], [7.82, 7.652, 21.92], [7.189, 8.937, 16.808], [5.344, 3.143, 17.426], [0.948, 6.101, 19.44], [5.091, 4.144, 21.708], [2.237, 2.402, 23.72], [1.793, 1.659, 16.685], [9.044, 0.523, 19.198], [8.158, 7.387, 18.15], [6.865, 1.808, 17.026], [10.35, 7.664, 21.725], [6.57, 0.179, 16.029], [7.814, 4.154, 21.908], [3.682, 5.897, 22.191], [7.484, 2.399, 23.72], [8.932, 5.902, 22.204], [1.094, 4.151, 23.298], [6.103, 4.281, 14.588], [5.097, 0.641, 21.713], [8.531, 9.158, 20.138], [5.046, 5.89, 23.67], [3.085, 2.543, 18.066], [4.166, 0.511, 17.866], [10.072, 7.666, 19.412], [10.388, 4.121, 19.545], [5.042, 2.398, 23.667], [9.272, 2.427, 20.06], [8.803, 9.935, 17.422], [1.1, 7.652, 23.308], [1.094, 0.651, 23.303], [3.185, 4.46, 17.462], [3.683, 9.398, 22.197], [7.489, 5.896, 23.729], [8.927, 2.403, 22.195], [9.675, 4.629, 17.729], [10.299, 9.41, 23.689], [3.678, 2.398, 22.19], [3.946, 2.222, 19.919], [6.088, 5.759, 19.26], [1.418, 3.082, 19.023], [4.018, 8.806, 18.034], [2.266, 8.55, 17.234], [6.34, 4.147, 23.296], [5.195, 5.219, 17.581], [8.936, 9.403, 22.209], [2.568, 7.65, 21.913], [5.085, 0.595, 19.654], [8.847, 1.894, 17.514], [0.231, 9.673, 19.056], [6.088, 8.829, 18.676], [3.079, 7.582, 14.64], [2.094, 9.133, 13.689], [3.918, 6.788, 18.248], [5.566, 7.701, 13.67], [8.411, 9.045, 12.353], [5.158, 8.21, 16.255], [6.794, 7.73, 12.06], [1.971, 6.303, 17.587], [0.802, 10.334, 15.023], [2.297, 7.227, 10.452], [0.364, 9.437, 16.947], [9.554, 3.228, 16.086], [2.775, 3.57, 13.62], [0.934, 4.389, 13.593], [7.523, 2.913, 15.372], [7.148, 0.737, 13.327], [10.489, 7.356, 17.316]]}, "structure_after_r2SCAN": {"cell_angstrom": [10.5, 10.5, 29.0], "elements": "O Si O O O O O O Si Si O O O Si O O O Si O O Si O O O Si Si O Si Si Si Si O O O O O O Si Si O Si O Si O O O O O Si Si O O O Si O O O Si O O Si O Si O O Si Si O O O O O Hf O O O Hf O O O O O O O O O Hf O Hf O O O O O O O Hf O O O O O Hf O Hf O O O Hf O Hf Hf Hf O O O Hf O Hf Hf O O O Hf Hf O Hf O Hf O O Hf O O O Hf O Hf Hf Hf O Hf O O O O Lu O O O O Lu Lu O Rb Lu Lu O Lu O Rb O", "tags": "110000110001111101010001101100011000100010010101110001001001010101101000212111222211222212122122111221111212222212121111211221222122111112122111111111111111111111", "positions_angstrom": [[1.286, 4.753, 11.305], [0.733, 1.259, 9.363], [7.84, 9.416, 5.737], [8.157, 5.403, 7.526], [1.144, 0.239, 5.984], [3.814, 4.537, 5.724], [8.61, 6.77, 11.88], [6.603, 0.897, 9.848], [5.002, 1.686, 6.259], [2.759, 5.348, 6.687], [5.724, 2.92, 5.513], [3.768, 1.373, 11.861], [4.197, 10.296, 9.757], [3.569, 1.964, 13.379], [9.482, 4.118, 12.126], [7.169, 4.807, 11.112], [7.448, 3.324, 9.035], [10.478, 4.049, 10.774], [1.737, 1.59, 8.106], [2.974, 9.354, 11.991], [8.158, 5.497, 5.899], [0.932, 2.723, 5.786], [3.029, 6.828, 6.105], [9.557, 4.944, 9.754], [9.562, 8.205, 11.797], [9.995, 9.21, 8.789], [9.916, 8.479, 10.212], [3.961, 6.767, 14.301], [6.322, 9.556, 6.303], [4.019, 7.942, 6.721], [8.679, 4.283, 8.576], [5.02, 5.732, 10.147], [0.417, 7.855, 12.559], [1.177, 5.092, 6.586], [6.14, 9.698, 7.921], [0.122, 8.522, 5.741], [7.352, 7.693, 14.615], [4.744, 5.787, 8.583], [5.435, 4.437, 5.968], [9.903, 0.354, 8.839], [5.581, 4.467, 11.04], [5.652, 0.36, 5.643], [0.051, 3.935, 6.364], [5.235, 3.16, 10.146], [9.838, 3.474, 7.758], [2.483, 0.841, 14.058], [8.956, 8.503, 7.777], [1.683, 0.455, 10.395], [3.18, 0.102, 11.02], [6.186, 2.303, 9.16], [4.578, 7.365, 8.158], [5.369, 8.294, 5.889], [9.338, 4.465, 5.41], [8.262, 5.208, 12.231], [8.583, 6.984, 5.498], [2.973, 9.179, 6.63], [0.119, 2.533, 10.194], [1.333, 9.26, 6.587], [5.412, 1.902, 7.804], [5.114, 4.328, 12.524], [9.041, 8.372, 6.155], [4.992, 2.15, 14.137], [1.845, 1.586, 6.486], [7.611, 5.16, 13.706], [5.596, 4.886, 7.53], [0.93, 1.171, 14.431], [5.8, 9.964, 9.523], [3.397, 1.702, 6.076], [6.256, 8.845, 10.547], [3.217, 5.222, 8.27], [0.969, 8.95, 8.144], [6.674, 5.241, 5.269], [5.438, 7.485, 22.507], [7.99, 5.954, 19.364], [9.394, 5.746, 22.88], [10.329, 5.087, 15.114], [6.179, 7.248, 19.029], [3.056, 9.309, 19.168], [1.336, 9.242, 22.928], [4.141, 9.234, 22.877], [1.655, 3.987, 21.104], [9.435, 3.998, 20.917], [6.158, 0.773, 18.117], [6.29, 5.326, 15.967], [1.337, 5.736, 22.922], [6.91, 0.488, 21.116], [5.436, 0.485, 22.504], [6.582, 9.238, 22.934], [8.166, 6.067, 15.699], [9.441, 0.489, 20.92], [0.189, 2.495, 13.9], [9.387, 2.249, 22.871], [1.66, 0.487, 21.112], [4.125, 5.29, 14.968], [4.191, 7.479, 20.919], [6.913, 7.492, 21.123], [6.384, 8.729, 16.022], [5.073, 3.064, 16.628], [0.019, 5.928, 18.576], [4.184, 3.984, 20.911], [1.33, 2.241, 22.922], [0.754, 1.309, 16.06], [8.248, 0.374, 18.516], [7.36, 7.186, 17.35], [6.371, 1.556, 16.14], [9.443, 7.503, 20.928], [5.957, -0.076, 15.142], [6.907, 3.993, 21.111], [2.775, 5.736, 21.394], [6.578, 2.238, 22.922], [8.025, 5.742, 21.407], [0.187, 3.99, 22.5], [5.821, 4.065, 14.387], [4.19, 0.481, 20.916], [7.696, 8.968, 19.343], [4.14, 5.73, 22.872], [2.04, 2.297, 17.425], [3.267, 0.43, 17.091], [9.237, 7.57, 18.573], [9.294, 4.111, 18.805], [4.136, 2.237, 22.87], [8.301, 2.318, 19.301], [7.965, 9.631, 16.734], [0.193, 7.492, 22.51], [0.187, 0.491, 22.505], [2.472, 4.108, 16.834], [2.776, 9.238, 21.399], [6.583, 5.735, 22.932], [8.02, 2.242, 21.397], [8.553, 4.512, 17.035], [9.392, 9.25, 22.891], [2.771, 2.238, 21.393], [3.011, 2.057, 19.152], [5.176, 5.664, 18.687], [0.23, 3.029, 17.929], [3.144, 8.59, 17.204], [1.519, 8.564, 16.009], [5.433, 3.986, 22.499], [4.417, 4.942, 17.02], [8.029, 9.242, 21.411], [1.661, 7.49, 21.116], [4.255, 0.448, 18.814], [8.422, 1.473, 16.81], [-0.518, 9.531, 18.308], [5.2, 8.635, 17.806], [2.37, 6.738, 13.962], [1.846, 8.861, 13.716], [2.993, 6.642, 17.395], [4.915, 7.044, 13.058], [8.497, 9.246, 12.358], [4.233, 8.024, 15.362], [6.709, 8.004, 12.445], [1.035, 6.061, 16.667], [0.177, 10.269, 14.13], [2.304, 7.189, 10.42], [-0.459, 9.538, 16.163], [9.498, 2.987, 15.78], [2.765, 3.326, 13.496], [1.255, 4.663, 13.452], [7.426, 2.844, 14.899], [8.027, 1.392, 12.408], [9.703, 7.358, 16.527]]}, "run_times": ["melt and quench of 2 cells with the learned potential PET-MAD, 64 runs (162 atoms): 2,003 to 5,338 s each on 4 vCPUs (AMD EPYC, Intel Xeon).", "r²SCAN relaxation, 128 runs (162 atoms): 145 to 901 s each on 16 vCPUs (AMD EPYC, Intel Xeon).", "HSE06 single point, 4 runs (162 atoms): 586 to 920 s each on 16 vCPUs (AMD EPYC, Intel Xeon)."]}